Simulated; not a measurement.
{"formula": "Cr2O2ClF", "space_group": "Pmm2", "property": "orbital make-up of the electronic states", "method": {"name": "r²SCAN+U+rVV10 (U = 1 eV on Cr), with Löwdin's projections of the states", "program": "our DFT code", "known_error": "In our tests on eleven compounds of Cr to Ni, VASP's U, which acts on other orbitals than our DFT code's, gave the d states 1 to 9 points more of the valence edge, in one made the lowest empty state another band's, and moved the d states' centre up by up to 0.4 eV and the anion's p down by up to 0.6 in the five where those were compared, while another choice of orbitals often changes a share by 10 to 60% of itself."}, "notes": ["Our DFT code projects the states on free atoms' orbitals, made orthogonal by Löwdin's method, and our own script averages over energy, so counts and shares are approximate.", "A shell's centre is the mean energy of the middle 80% of its filled states, over all its element's atoms, and its marks are the means around their 10% and 90% points. Its count includes its share of the bonds, so a formally empty shell has one too.", "What a shell has below the lowest energy that is counted, as in the 2s bands of N, O and F, is left out, so its count can be short.", "Energies are from the valence-band top, and states are counted down to −12 eV. A shell may have gaps between its marks, so its centre is a mean and needn't be a level. Weight in a distant band can pull a mark far out, and the centre too.", "The U lowers the filled states of the shell that it acts on and raises the empty ones, so these figures depend on its size.", "The shares of the highest filled and the lowest empty state are means over any states that are degenerate with them. Those within 0.3 eV can differ, since a flatter band nearby can outweigh that state.", "The rest of the states lies in shells that aren't named, such as most elements' outer s, or in no orbital, as between the atoms. Most metals' empty p shells aren't projected on, so their neighbours' counts and shares take in part of that weight.", "The remaining notes are on the crystal's structure and ground state.", "In our tests on oxides, the gap in r²SCAN with a U missed measured ones by 0.5 eV on average, and was about as often too wide as too narrow.", "r²SCAN+U+rVV10 can choose the wrong magnetic order, or give one to a crystal that really has none."], "caution": "The crystal's structure or ground state is in some doubt; see the notes after the results.", "structure": {"cell": {"a": 3.083, "b": 3.871, "c": 6.683}, "sites": [["Cr", "1a", 0, 0, 0], ["Cr", "1d", 0.5, 0.5, 0.2543], ["O", "1b", 0, 0.5, 0.0606], ["O", "1c", 0.5, 0, 0.193], ["Cl", "1b", 0, 0.5, 0.5111], ["F", "1c", 0.5, 0, 0.8197]], "relaxed_in": "r²SCAN+U+rVV10 (U = 1 eV on Cr)", "starting_structure": "a calculated one from the Open Quantum Materials Database"}, "values": {"filled_shells": {"Cr 3d": {"electrons_per_atom": 4.1, "centre_eV": -2.73, "lower_mark_eV": -5.9, "upper_mark_eV": -0.8}, "O 2p": {"electrons_per_atom": 5.0, "centre_eV": -4.24, "lower_mark_eV": -6.2, "upper_mark_eV": -1.8}, "Cl 3p": {"electrons_per_atom": 5.4, "centre_eV": -2.95, "lower_mark_eV": -4.8, "upper_mark_eV": -1.3}, "F 2p": {"electrons_per_atom": 5.6, "centre_eV": -4.85, "lower_mark_eV": -6.0, "upper_mark_eV": -2.9}}, "shares_within_0.3_eV_of_the_valence_band_top_percent": {"Cr 3d": 51, "Cl 3p": 26, "O 2p": 19, "F 2p": 2, "the rest": 3}, "shares_within_0.3_eV_of_the_conduction_band_bottom_percent": {"Cr 3d": 75, "O 2p": 5, "Cl 3p": 4, "F 2p": 2, "the rest": 14}, "shares_of_the_highest_filled_state_percent": {"Cr 3d": 49, "Cl 3p": 24, "O 2p": 21, "F 2p": 4, "the rest": 2}, "shares_of_the_lowest_empty_state_percent": {"Cr 3d": 77, "Cl 3p": 5, "F 2p": 1, "O 2p": 1, "the rest": 16}, "other_spins_edge_below_the_valence_band_top_eV": 1.41, "other_spins_edge_above_the_conduction_band_bottom_eV": 0.68, "top_and_bottom_have_opposite_spins": false}, "ground_state": {"method": "r²SCAN+U+rVV10", "program": "our DFT code", "energy_above_hull_meV_per_atom": 51, "magnetic_order": "ferromagnetic", "kind_of_order_is_decided_in_this_method": false}, "notes_on_the_results": {"notes": ["The remaining notes are on the crystal's structure and ground state.", "The magnetic order is undecided, since the lowest states are too close to rank with confidence."]}, "run_times": {"this_property": ["Our DFT code, r²SCAN+U+rVV10 single point with density of states (6 atoms, 224 k-points, 2,268-point k-mesh for the density of states, spin-polarised): 42 s on 16 vCPUs (Intel Xeon)."]}}